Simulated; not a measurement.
{"formula": "Rb2KTiCl6", "space_group": "Immm", "property": "effective masses", "method": {"name": "r²SCAN+U+rVV10 without spin–orbit coupling or phonons, as the bare bands' conductivity masses, averaged over each edge's carriers at 300 K", "program": "The DFT code and BoltzTraP2 26.3.1"}, "notes": ["A carrier's mass is the harmonic mean over directions.", "The distance to the next band is the least at one k-point, among the states within 0.1 eV of the edge.", "A density-of-states mass is that of one band with both spins which would hold as many carriers.", "The moments are held in their order, which a real crystal may have lost at 300 K. Another order, even of nearly the same energy, can halve or double a heavy mass.", "These masses can depend strongly on the U, and with the same U two codes differed by a quarter in one of our tests. Real carriers in such a crystal may hop as small polarons, which are left out.", "Coordinates of k are in the reciprocal axes of the conventional cell.", "The remaining notes are on the crystal's structure and ground state.", "In our tests on five chlorides and bromides, the gap in r²SCAN with a U was up to 1.5 eV too narrow.", "r²SCAN+U+rVV10 can choose the wrong magnetic order, or give one to a crystal that really has none.", "A U can give moments to a compound with one d electron that really has none, as it does the metal SrVO₃, and VO₂, whose ions really pair.", "With a U, an order of the d orbitals can distort a crystal far more than it really does."], "caution": "Some of these results are doubtful; see the notes after them.", "structure": {"cell": {"a": 7.402, "b": 7.594, "c": 10.661}, "sites": [["Rb", "4i", 0, 0, 0.2551], ["K", "2b", 0, 0.5, 0.5], ["Ti", "2d", 0.5, 0, 0.5], ["Cl", "4j", 0.5, 0, 0.2713], ["Cl", "8n", 0.2291, 0.2738, 0]], "relaxed_in": "r²SCAN+U+rVV10 (U = 1.4 eV on Ti)", "starting_structure": "a calculated one from the Alexandria database"}, "values": {"electron_mass_mₑ": 4.3, "electron_masses_by_direction_mₑ": {"along a": 2.4, "along b": 3.9, "along c": 36}, "electron_density_of_states_mass_mₑ": 3.1, "effective_density_of_conduction_states_at_300_K_per_cm3": 1.4e+20, "conduction_bottom_at": "zone-boundary point k = (0, 0, 1)", "distance_to_the_next_conduction_band_of_its_spin_eV": 0.02, "distance_to_the_conduction_bottom_of_the_other_spin_eV": 0.62, "hole_mass_mₑ": 5.9, "hole_masses_by_direction_mₑ": {"along c": 4.5, "along a": 5.6, "along b": 9.5}, "hole_density_of_states_mass_mₑ": 3.1, "effective_density_of_valence_states_at_300_K_per_cm3": 1.3e+20, "valence_top_at": "zone-boundary point k = (0, 0, 1)", "distance_to_the_next_valence_band_of_its_spin_eV": 1.81, "distance_to_the_valence_top_of_the_other_spin_eV": 1.83}, "ground_state": {"method": "r²SCAN+U+rVV10", "program": "dft", "energy_above_hull_meV_per_atom": 21, "magnetic_order": "ferromagnetic", "kind_of_order_is_decided_in_this_method": false}, "notes_on_the_results": {"notes": ["The remaining notes are on the crystal's structure and ground state.", "The crystal's relaxation began in space group Fm-3m with 10 atoms in the primitive cell, and didn't keep that symmetry.", "The magnetic order is undecided, since the lowest states are too close to rank with confidence. The spins lie 7.4 Å or more apart and hardly couple, so they would be paramagnetic at all but the lowest temperatures.", "The gap depends on the order: in r²SCAN+U+rVV10 and on the same k-points, another state, with opposed spins and no net moment, has a gap that is 0.11 eV wider."], "on_the_method": {"known_error": "We have no test on magnets or on bands as narrow as its electrons' and holes', whose masses depend strongly on the functional and the U, and whose real carriers often hop as small polarons."}}, "run_times": {"this_property": ["r²SCAN+U+rVV10 single point with band energies, 4 runs (10 atoms, 128 k-points, spin-polarised): from 17 s (bands at 38 k-points) to 79 s (bands at 320 k-points) on 16 vCPUs, summing to 2.6 min.", "BoltzTraP2, band interpolation and Boltzmann transport (10 atoms, 3 bands, 207 irreducible k-points): 4 s on 4 vCPUs (AMD EPYC).", "Together these used 41 vCPU-minutes."]}}